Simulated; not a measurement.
{"formula": "Sc2Mo3O12", "space_group": "Pbcn", "property": "Seebeck coefficient against doping and temperature", "of": {"carriers": "holes"}, "method": {"name": "Boltzmann equation at a constant relaxation time, on r²SCAN's bands with spin–orbit coupling", "program": "The DFT code and BoltzTraP2 26.3.1", "known_error": "In our only tests with gaps over 1 eV in r²SCAN, on three oxides and TiCoSb, whose gaps reach 2.2 eV, it fell short of all 14 measured coefficients, typically by a third. Our checks add no k-points between the lines that a note describes, so a value can occasionally be off by several times what they show, above all where many bands cross near an edge, as in a supercell."}, "notes": ["Each mass is that of one parabolic band with as many holes and the same conductivity or Seebeck coefficient.", "The values without an axis are for grains of all orientations side by side.", "While one sign of carrier conducts, the coefficient depends on how the relaxation time changes with energy, and not on its length. The second set of values has scattering in proportion to the density of states, which in doped crystals missed measurements by more, nearly always falling short, and sometimes had the wrong sign.", "Doping only moves the Fermi level in the static crystal's bands, which is crude at 10²¹ per cm³. Phonon drag and polarons are left out, and whether the crystal can be so doped or so heated isn't calculated.", "The remaining notes are on the crystal's structure and ground state.", "In a wide-gap oxide of Ti, V, Nb, Ta, Mo or W, the gap in r²SCAN is typically 0 to 15% below the measured edge of absorption, by our tests."], "caution": "Some of these results are doubtful; see the notes after them.", "values": {"net_doping_per_cm3": [1e+18, 1e+19, 1e+20, 1e+21], "seebeck_coefficient_microvolt_per_K": {"300 K": [717, 518, 322, 136], "600 K": [804, 606, 408, 214], "900 K": [852, 654, 456, 260]}, "seebeck_coefficient_with_scattering_by_density_of_states_microvolt_per_K": {"300 K": [644, 446, 251, 73], "600 K": [748, 550, 352, 161], "900 K": [808, 610, 412, 218]}, "seebeck_coefficient_by_axis_microvolt_per_K": {"a": {"300 K": [723, 525, 332, null], "600 K": [null, null, null, null], "900 K": [null, null, null, null]}, "b": {"300 K": [709, 511, 313, 122], "600 K": [791, 593, 395, 201], "900 K": [841, 642, 444, 248]}, "c": {"300 K": [722, 524, 327, 140], "600 K": [804, 605, 407, 212], "900 K": [846, 648, 449, 252]}}, "conductivity_over_relaxation_time_1e18_per_ohm_m_s": {"300 K": [0.0038, 0.038, 0.37, 2.9], "600 K": [0.0019, 0.019, 0.19, 1.7], "900 K": [0.0013, 0.013, 0.13, 1.2]}, "conductivity_over_relaxation_time_by_axis_1e18_per_ohm_m_s": {"a": {"300 K": [0.002, 0.02, 0.19, null], "600 K": [null, null, null, null], "900 K": [null, null, null, null]}, "b": {"300 K": [0.0049, 0.049, 0.48, 3.6], "600 K": [0.0023, 0.023, 0.22, 1.9], "900 K": [0.0015, 0.015, 0.15, 1.3]}, "c": {"300 K": [0.0045, 0.045, 0.44, 3.5], "600 K": [0.0023, 0.023, 0.23, 2.1], "900 K": [0.0016, 0.016, 0.16, 1.5]}}, "fermi_level_below_the_valence_band_top_eV": {"300 K": [-0.16, -0.1, -0.04, 0.03], "600 K": [-0.39, -0.27, -0.15, -0.02], "900 K": [-0.63, -0.45, -0.27, -0.09]}, "conductivity_mass_in_electron_masses": {"300 K": [7.4, 7.4, 7.6, 9.7], "600 K": [15, 15, 15, 17], "900 K": [21, 21, 22, 23]}, "seebeck_mass_in_electron_masses": {"300 K": [5.6, 5.6, 5.6, 5.3], "600 K": [5.5, 5.5, 5.5, 5.4], "900 K": [5.4, 5.4, 5.4, 5.3]}, "highest_power_factor_over_relaxation_time_1e10_W_per_m_K2_s": {"300 K": 6.0, "600 K": 7.7, "900 K": 8.2}, "doping_at_that_power_factor_per_cm3": {"300 K": 5e+20, "600 K": 1e+21, "900 K": 1e+21}, "seebeck_coefficient_at_that_power_factor_microvolt_per_K": {"300 K": 184, "600 K": 214, "900 K": 260}, "gap_of_these_bands_eV": 4.05}, "structure": {"cell": {"a": 13.296, "b": 9.591, "c": 9.686}, "sites": [["Sc", "8d", 0.119, 0.2492, 0.0349], ["Mo", "4c", 0, 0.9753, 0.25], ["Mo", "8d", 0.1447, 0.3968, 0.3804], ["O", "8d", 0.0275, 0.3231, 0.4225], ["O", "8d", 0.0592, 0.13, 0.8749], ["O", "8d", 0.0909, 0.0824, 0.1706], ["O", "8d", 0.1402, 0.4216, 0.9074], ["O", "8d", 0.1709, 0.3638, 0.2049], ["O", "8d", 0.2386, 0.3226, 0.4859]], "relaxed_in": "r²SCAN", "starting_structure": "a calculated one from the Materials Project"}, "ground_state": {"method": "r²SCAN", "program": "dft", "energy_above_hull_meV_per_atom": 0, "magnetic_order": "none"}, "notes_on_the_results": {"notes": ["The holes are so heavy that they may hop rather than move in bands, which the calculation assumes.", "The bands have a gap of 4.05 eV, against a gap of 4.05 eV without spin–orbit coupling.", "The sums count the calculated bands' states within 1.2 eV of the band edges, with BoltzTraP2's limit on the Fermi function's argument (fd._FD_XMAX) set to 60. For the second set, our script finds the mean squared velocity at each energy in bins of 0.005 meV, on up to eight randomly shifted k-meshes.", "BoltzTraP2 interpolated the bands from 225 k-points that symmetry leaves distinct, and misses further points near the edges by about 2 meV. The crystal's lattice planes lie up to 13.3 Å apart, so each k-point near a band edge was put on a line of 16 across the zone, at right angles to those planes. As a check, the sums were repeated with lines of half as many, and with a Fourier series that is smoother from one line to the next, each time with other random shifts. That changes the given tables of Seebeck coefficients and conductivities by 5% or less, with a coefficient's size taken as at least 86 μV/K and at most 500. Any that it changes by over 5%, or doesn't give, is null, as is an axis's coefficient wherever its conductivity is. So is any mass or power factor that rests on one, or itself changes by over 10%, or whose best doping isn't settled.", "The highest power factor is sought among the dopings of 10¹⁷ to 10²¹ per cm³ that give the coefficient the carriers' own sign, and leave the Fermi level within 0.5 eV of the gap. At 600 and 900 K it is still rising at one of those limits."]}, "run_times": {"this_property": ["r²SCAN+SOC single point with band energies, 3 runs (68 atoms, 8 k-points): from 88 s (bands at 12 k-points) to 3.2 min (bands at 39 k-points) on 16 vCPUs (AMD EPYC), summing to 7.8 min.", "r²SCAN+SOC single point with band energies, 3 runs (68 atoms, 8 k-points): from 8.6 min (bands at 58 k-points) to 18 min (bands at 57 k-points) on 16 vCPUs (Intel Xeon), summing to 38 min.", "BoltzTraP2, band interpolation and Boltzmann transport, 3 runs (68 atoms, 78 bands): from 32 s (125 irreducible k-points) to 42 s (225 irreducible k-points) on 4 vCPUs (Intel Xeon), summing to 1.9 min.", "Together these used 12 vCPU-hours."]}}